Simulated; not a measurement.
{"formula": "C4H10N14O3", "space_group": "P-1", "property": "Bader charges", "method": {"name": "r²SCAN+rVV10, with Bader's analysis of the density", "program": "our DFT code", "known_error": "In our tests on over 100 crystals, our DFT code's and VASP's mean charges of an element differed by 0.01 e in the median, and by about 0.3 e at most, in perchlorates, where our DFT code's match a calculation with all the electrons."}, "notes": ["Sites are numbered by element in the order of the structure's list, and are given only where an element's atoms differ by 0.05 e or more.", "A Bader charge is not an oxidation state: in a salt it's usually smaller, and in an alloy it also counts how the atoms share the space.", "Our own script averages the atoms' charges, and gives any maximum of the density on a bond between two like atoms of a non-metal or metalloid to those atoms.", "The remaining notes are on the crystal's structure and ground state.", "In a crystal of molecules, the gap in r²SCAN+rVV10 was typically 35 to 45% narrower than by G₀W₀ in our tests."], "values": {"mean_charges_e": {"C": 0.82, "H": 0.49, "O": -0.55, "N": -0.47}, "charges_of_unlike_sites_e": {"C1": 1.02, "C2": 0.63, "C3": 0.63, "C4": 1.01, "H1": 0.47, "H2": 0.43, "H3": 0.51, "H4": 0.52, "H5": 0.45, "H6": 0.44, "H7": 0.5, "H8": 0.51, "H9": 0.51, "H10": 0.52, "O1": -0.65, "O2": -0.65, "O3": -0.34, "N1": -0.2, "N2": -0.75, "N3": -0.67, "N4": -0.77, "N5": -0.84, "N6": -0.12, "N7": -0.15, "N8": -0.53, "N9": -0.21, "N10": -0.14, "N11": -0.83, "N12": -0.14, "N13": -0.66, "N14": -0.51}, "mean_basin_volumes_Å3": {"C": 7.1, "H": 2.7, "O": 14.8, "N": 12.4}}, "structure": {"cell": {"a": 3.626, "b": 10.913, "c": 14.236, "alpha": 96.76, "beta": 94.29, "gamma": 98.22}, "sites": [["C", "2i", 0.0467, 0.0497, 0.2803], ["C", "2i", 0.2079, 0.0899, 0.1982], ["C", "2i", 0.3334, 0.2159, 0.1814], ["C", "2i", 0.3363, 0.334, 0.2391], ["H", "2i", 0.013, 0.6791, 0.9938], ["H", "2i", 0.0799, 0.5846, 0.452], ["H", "2i", 0.1401, 0.4262, 0.8758], ["H", "2i", 0.1112, 0.2834, 0.8115], ["H", "2i", 0.1301, 0.6718, 0.5564], ["H", "2i", 0.1082, 0.8102, 0.0705], ["H", "2i", 0.2963, 0.7636, 0.3832], ["H", "2i", 0.3659, 0.8407, 0.4926], ["H", "2i", 0.4534, 0.3248, 0.9035], ["H", "2i", 0.3778, 0.2767, 0.5366], ["O", "2i", 0.1299, 0.4493, 0.1171], ["O", "2i", 0.1454, 0.8359, 0.2713], ["O", "2i", 0.4037, 0.0889, 0.0604], ["N", "2i", 0.0237, 0.9344, 0.3083], ["N", "2i", 0.0603, 0.6711, 0.4854], ["N", "2i", 0.1053, 0.8775, 0.6567], ["N", "2i", 0.1006, 0.7157, 0.0628], ["N", "2i", 0.1776, 0.3339, 0.8787], ["N", "2i", 0.1399, 0.0621, 0.6106], ["N", "2i", 0.2175, 0.9486, 0.5917], ["N", "2i", 0.2549, 0.0139, 0.1232], ["N", "2i", 0.2406, 0.4363, 0.203], ["N", "2i", 0.2694, 0.5291, 0.2751], ["N", "2i", 0.3593, 0.7537, 0.4537], ["N", "2i", 0.382, 0.4832, 0.3519], ["N", "2i", 0.4257, 0.3643, 0.3324], ["N", "2i", 0.4509, 0.2117, 0.0966]], "relaxed_in": "r²SCAN+rVV10", "starting_structure": "a measured one from the Crystallography Open Database"}, "ground_state": {"method": "r²SCAN+rVV10", "program": "our DFT code", "energy_above_hull_meV_per_atom": 462, "magnetic_order": "none"}, "notes_on_the_results": {"notes": ["The remaining notes are on the crystal's structure and ground state.", "Its volume ends 5% smaller than in the measured structure from which it began. The calculation leaves out thermal and zero-point expansion."]}, "run_times": {"this_property": ["Our DFT code, r²SCAN+rVV10 single point with Bader charges (62 atoms, 80 k-points): 35 s on 16 vCPUs (Intel Xeon)."]}}